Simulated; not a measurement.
{"step": "Ni(cyclo[C(CHCH3)CHCHCHCH])(EtCp)* → Ni(EtCp)* + cyclo[C(CHCH3)CHCHCHCH]*", "abbreviations": {"EtCp": "ethylcyclopentadienyl, C7H9"}, "face": "NiAl(100)", "about": "Part of a network of reactions for the thermal atomic layer deposition of NiAl on itself. The slab was cut from the crystal at rev-vdW-DF2's lattice (a = 2.881 Å), and is 8.6 Å thick, with its lowest 57% of atoms held and Al outermost. In rev-vdW-DF2 its surface energy is 26% above that of the lowest face that was tried, (110), at chemical potentials midway between those of the film's equilibria with its two neighbouring solids. In rev-vdW-DF2's tests of this slab with Cl, CO and an adatom, a finer k-mesh than the energies' moved an energy of adsorption by up to 0.02 eV (1.4%), a wider cell (where the site was the same) by 0.007 eV (0.4%), and more held layers by 0.03 eV (1.9%), where the percentages are of those energies' mean size.", "method": "Plane-wave PAW DFT in our DFT code. rev-vdW-DF2 made the structures and vibrations, from starts that learned potentials proposed, and r²SCAN+rVV10, optB88-vdW and RPBE are single points on those structures. optB88-vdW is close kin to rev-vdW-DF2, so their agreement shows little, and RPBE has no dispersion, so it binds large fragments too weakly. A star marks what is adsorbed. Each fragment is alone in its cell on a clean face, where a film that grows is crowded and rough. Energies are electronic, with no zero-point energy unless they say so. The slab is Al72Ni54, with its lowest 72 atoms held, in a cell of 1.49 nm² by 27.5 Å, with a dipole correction. Its k-mesh is 2×2 shifted for structures and 3×3 shifted for energies, which are extrapolated from a Gaussian smearing of 0.2 eV. Each energy had a search for lower electronic states. rev-vdW-DF2's also tested for a magnet, and the other methods have spin only where it found one. Wavenumbers are with the slab held still, so by the reduced mass the stretch of a bond to one of its atoms is too low, by up to about half where that atom is much the lighter. Reactants and products are each at their lowest found, and apart, from runs that aren't among those timed here. Atoms count as bonded within 1.22 times the sum of their covalent radii plus 0.1 Å, and hollows of different stacking aren't told apart.", "search": "The learned potential PET-MAD began 32 scans, and refined the lowest, which it also tried at 24 other places. Another learned potential climbed from 32 copies of the lowest tops. A second search began from a low pose of Ni(cyclo[C(CHCH3)CHCHCHCH])(EtCp)* that DFT had relaxed. DFT tried 5 of the lowest paths, and a lower one may exist. Moves between sites and conformers are taken to be faster than the step. One calculator jumped between all these structures, which is the likely cause of any warning on its trajectory's energy.", "known_errors": ["Against 15 barriers of small molecules on Ru, Rh, Ir and NiAl, derived from measurements (three are those of functionals that match molecular beams, one of them RPBE), the mean absolute error was 0.41 eV (46% of the mean size) in rev-vdW-DF2, 0.50 (55%) in r²SCAN+rVV10, 0.35 (39%) in optB88-vdW and 0.16 (18%) in RPBE. On average rev-vdW-DF2 put the 7 from the gas 0.56 eV (77%) too low, the 5 splittings on the surface 0.29 eV (31%) too low and the 3 recombinations 0.28 eV (22%) too high. In rev-vdW-DF2, 29 differences between them of over 0.2 eV (0.87 on average) were 58% off, and 86% had the right sign. So rev-vdW-DF2 missed our pass mark (0.2 eV and 25%, with differences under 50% off and 85% right in sign). RPBE met it. Trends between faces are barely tested. No measured case had a halogen, a precursor or a large ligand, or was on Mo or a silicide.", "In all 26 whole reactions that were checked against tabulated enthalpies (of metal halides, carbonyls and RuO₄), all four methods put the way from the gaseous precursor to the film too far uphill, by a mean 1.6 to 1.9 eV a molecule (47% to 57% of the mean size). Their spread doesn't show this error, and how it's shared among the steps is unknown.", "A random 162 steps were searched again on PET-MAD alone, about three times as hard and from another seed. In rev-vdW-DF2 its top was over 0.1 eV lower (about 14% of a typical barrier) in 24, and that much higher in 11. Only 10 of the lower ones were converged saddles that lead to the products, and those were at most 0.5 eV lower.", "As a test of the program alone, VASP made r²SCAN+rVV10 single points on the same structures for 1099 steps of smaller fragments without spin. Its barriers differed from our DFT code's by a mean 0.004 eV (0.6% of their mean size), and by at most 0.03."], "outcome": "The top is a saddle that was converged on DFT's forces, with a negative curvature along its mode. DFT relaxations from its two sides gave the structures before and after it. Those could stop at 0.05 eV/Å, so either may be a shelf and no true minimum. The Ni–C distance is already 2.47 Å in the minimum before this saddle, as such a bond is stretched in the reactant too.", "top_above_the_reactants_eV": {"rev-vdW-DF2": 0.63, "r²SCAN+rVV10": 0.72, "optB88-vdW": 0.62, "RPBE": 0.64, "range": "0.10 eV, 15% of their mean size (0.10 eV without RPBE)"}, "reaction_energy_eV": {"rev-vdW-DF2": -0.78, "r²SCAN+rVV10": -0.87, "optB88-vdW": -0.7, "RPBE": -1.19, "range": "0.49 eV, 55% of their mean size (0.17 eV without RPBE)", "signs": "agree"}, "rates": {"about": "By transition-state theory, at kT/h over the highest in free energy of the top and the two sides, with no tunnelling, diffusion or count of equivalent paths. Where two fragments meet, a constant is per site, and is to be multiplied by both coverages. The adsorbate's atoms vibrate harmonically on a rigid slab, with imaginary modes and those under 50 cm⁻¹ raised to that, which understates the entropy of what is loosely bound.", "°C": [200, 300, 400], "forward": {"rev-vdW-DF2_zero_point_change_to_the_top_eV": 0.03, "rev-vdW-DF2_prefactor_over_the_top_at_300_°C_per_s": "9.7e+11", "log10_rate_constant_per_s": {"rev-vdW-DF2": [5.0, 6.2, 7.1], "r²SCAN+rVV10": [4.1, 5.5, 6.4], "optB88-vdW": [5.1, 6.3, 7.1], "RPBE": [4.9, 6.2, 7.0], "range": [1.0, 0.8, 0.7], "range_without_RPBE": [1.0, 0.8, 0.7]}}, "backward": {"rev-vdW-DF2_zero_point_change_to_the_top_eV": -0.07, "rev-vdW-DF2_prefactor_over_the_top_at_300_°C_per_s": "3.1e+11", "log10_rate_constant_per_s": {"rev-vdW-DF2": [-2.7, -0.3, 1.5], "r²SCAN+rVV10": [-4.6, -1.8, 0.2], "optB88-vdW": [-1.8, 0.5, 2.1], "RPBE": [-7.2, -3.9, -1.6], "range": [5.4, 4.4, 3.7], "range_without_RPBE": [2.8, 2.3, 1.9]}}}, "in_rev-vdW-DF2": {"apart": {"Ni(cyclo[C(CHCH3)CHCHCHCH])(EtCp)*": "Ni to 4 Al and 1 Ni; C to 1 Al (×6)", "Ni(EtCp)*": "Ni to 4 Al and 1 Ni", "cyclo[C(CHCH3)CHCHCHCH]*": "C to 1 Al (×5)"}, "along_the_path": {"before": {"eV_against_the_top_on_the_structures_mesh": -0.6, "parting_Ni1–C29_Å": 2.47, "bonded": "Ni to 4 Al and 1 Ni; C to 1 Al (×6)"}, "top": {"eV_against_the_top_on_the_structures_mesh": 0.0, "parting_Ni1–C29_Å": 3.14, "bonded": "Ni to 2 Al; C to 1 Al (×7)"}, "after": {"eV_against_the_top_on_the_structures_mesh": -1.23, "parting_Ni1–C29_Å": 4.39, "bonded": "Ni to 4 Al; C to 1 Al (×5)"}}, "at_the_top": {"bonds_to_the_slab_Å": {"Ni1–Al(s)": [2.23, 2.23], "C14–Al(s)": [2.04], "C16–Al(s)": [2.07], "C22–Al(s)": [2.13], "C25–Al(s)": [2.17], "C27–Al(s)": [2.46], "C29–Al(s)": [2.55], "C31–Al(s)": [2.3]}, "own_bonds_Å": {"C2–C6": 1.53, "Ni1–C9": 2.23, "C6–C9": 1.5, "Ni1–C10": 1.96, "C9–C10": 1.42, "Ni1–C12": 2.1, "C10–C12": 1.43, "C12–C14": 1.51, "C9–C16": 1.5, "C14–C16": 1.56, "C18–C22": 1.52, "C22–C24": 1.43, "C24–C25": 1.47, "C25–C27": 1.48, "C27–C29": 1.39, "C24–C31": 1.45, "C29–C31": 1.46}, "bader_charge_e": -3.74, "bader_charges_e": {"Ni1": -0.71, "C2": 0.02, "C6": 0.05, "C9": -0.09, "C10": -0.13, "C12": -0.14, "C14": -0.57, "C16": -0.56, "C18": 0.02, "C22": -0.45, "C24": -0.05, "C25": -0.48, "C27": -0.24, "C29": -0.16, "C31": -0.41}, "work_function_eV": {"clean": 4.24, "with_it": 3.65}, "largest_move_of_a_slab_atom_Å": 0.34, "wavenumbers_cm-1": "23i 72 76 80 102 111 119 146 157 185 188 199 208 210 229 230 246 254 308 317 339 373 427 446 451 551 555 583 608 609 662 690 722 737 754 759 796 807 826 831 848 864 870 879 908 931 957 962 965 969 1003 1022 1027 1037 1043 1047 1067 1108 1150 1154 1201 1201 1223 1242 1244 1306 1308 1335 1339 1353 1356 1391 1421 1422 1433 1436 1445 1447 1454 2863 2876 2881 2893 2898 2926 2952 2966 2980 2988 3005 3016 3052 3058 3062 3077 3103", "structure_Å": "Ni1 0.00 0.00 1.33; C2 2.18 1.83 3.78; H3 2.93 2.53 4.16; H4 1.93 1.13 4.59; H5 2.64 1.26 2.96; C6 0.95 2.58 3.28; H7 0.51 3.18 4.11; H8 1.25 3.33 2.52; C9 -0.16 1.73 2.73; C10 -0.49 0.42 3.18; H11 0.08 -0.16 3.90; C12 -1.71 0.02 2.54; H13 -2.25 -0.88 2.82; C14 -2.44 1.24 2.01; H15 -3.32 1.49 2.62; C16 -1.35 2.36 2.06; H17 -1.69 3.26 2.61; C18 6.02 -2.11 2.86; H19 7.10 -2.18 2.64; H20 5.90 -2.17 3.96; H21 5.69 -1.10 2.54; C22 5.26 -3.22 2.16; H23 5.67 -4.22 2.36; C24 3.83 -3.20 2.21; C25 2.97 -4.38 2.08; H26 3.26 -5.29 2.62; C27 1.59 -3.87 2.24; H28 0.72 -4.49 2.40; C29 1.63 -2.49 2.35; H30 0.76 -1.85 2.54; C31 3.00 -2.01 2.23; H32 3.32 -1.09 2.73; Al(s) 1.36 1.15 -0.01; Al(s) -1.16 -1.33 -0.03; Al(s) -2.98 0.92 0.07; Al(s) -0.93 2.93 0.12; Al(s) 5.24 -3.13 0.03; Al(s) 3.11 -5.10 0.04; Al(s) 1.02 -3.13 -0.04; Al(s) 3.09 -1.12 0.11"}}, "notes": ["Whatever has over nine atoms other than H is in a wider cell than the rest. Each energy is taken against its own cell's clean slab."], "doubts": ["Some of these results are doubtful; see the notes after them."], "notes_on_the_results": {"doubts": ["Ni(cyclo[C(CHCH3)CHCHCHCH])(EtCp)* is 0.38 eV higher in rev-vdW-DF2 in the lowest pose found with no bond past the usual limit."]}, "run_times": ["a search for a fragment's poses with the learned potential PET-MAD (158 atoms): 5,159 s on 16 vCPUs (Intel Xeon).", "a search for a step's saddles with the learned potential PET-MAD, 2 runs (158 atoms): 1,192 to 2,456 s each on 16 vCPUs (AMD EPYC).", "rev-vdW-DF2 search for a saddle and its ends in our DFT code, with the learned potential PET-MAD choosing the steps, 3 runs (158 atoms): 1,154 to 9,146 s each on 16 vCPUs (AMD EPYC, Intel Xeon).", "rev-vdW-DF2 relaxation of a slab in our DFT code (126 atoms): 69 s on 16 vCPUs (Intel Xeon).", "rev-vdW-DF2 single point on a slab in our DFT code, with a search for lower electronic states, 3 runs (126 to 158 atoms): 41 to 909 s each on 16 vCPUs (AMD EPYC).", "r²SCAN+rVV10 single point on a slab in our DFT code, with a search for lower electronic states, 2 runs (126 to 158 atoms): 311 to 534 s each on 16 vCPUs (Intel Xeon).", "optB88-vdW single point on a slab in our DFT code, with a search for lower electronic states, 2 runs (126 to 158 atoms): 135 to 259 s each on 16 vCPUs (Intel Xeon).", "RPBE single point on a slab in our DFT code, with a search for lower electronic states, 2 runs (126 to 158 atoms): 178 to 196 s each on 16 vCPUs (Intel Xeon).", "searches for saddles and their ends with a learned potential, and not DFT (158 atoms): 31 s on one shared H100.", "rev-vdW-DF2 relaxation of a held top in our DFT code, with the learned potential PET-MAD choosing the steps, 2 runs (158 atoms): 122 to 161 s each on 16 vCPUs (AMD EPYC, Intel Xeon).", "rev-vdW-DF2 force constants of an adsorbate by finite differences in our DFT code, 6 runs (158 atoms): 939 to 2,551 s each on 16 vCPUs (AMD EPYC, Intel Xeon)."]}